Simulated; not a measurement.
{"formula": "MnH2Cl4", "space_group": "C2/m", "property": "magnetocrystalline anisotropy and orbital moments", "method": {"name": "r²SCAN with spin–orbit coupling, in the projected form, by second variation", "program": "dft", "known_error": "On insulators with first-row d³ or high-spin d⁵ ions in our tests, it missed the measured anisotropy by up to 0.35 meV per magnetic atom. On eight of those in the DFT code, second variation missed by up to 0.13 meV, which was half of that crystal's measured value, and gave the wrong sign for one with a tiny anisotropy. r²SCAN has no unique form for spins that can tilt. On 60 random magnets with small cells, in the DFT code but with older PAW data and coarser k-meshes, the spin–orbit part in its multicollinear form, which we trust less, differed from the projected form's by a median of 21%, and had the other sign for 6. In the projected form, second variation came within 10% of self-consistent runs for 56 of the 58 of those that had both."}, "notes": ["These values belong to the calculated collinear order, which may well not be the real one, and another order would have others.", "The anisotropy is for 0 K, and includes the dipolar energy. We haven't tested the orbital moments against measurements.", "An element's sites are numbered as they come in the structure.", "The remaining notes are on the crystal's structure and ground state.", "In our tests on five chlorides and bromides, the gap in r²SCAN with a U was up to 1.5 eV too narrow.", "r²SCAN+U+rVV10 can choose the wrong magnetic order, or give one to a crystal that really has none."], "caution": "Some of these results are doubtful; see the notes after them.", "values": {"anisotropy_constant_MJ_per_m3": 0.044, "anisotropy_energy_meV_per_magnetic_atom": 0.038, "easy_axis": "b", "hard_axis": "[0.54 0 1]", "direction_is_clear_of_the_known_error": false, "orbital_moments_μB": {"spins along b": {"Mn": 0.004}, "spins along [−0.58 0 1]": {"Mn": 0.005}}}, "structure": {"cell": {"a": 11.621, "b": 3.688, "c": 6.47, "beta": 94.22}, "sites": [["Mn", "2a", 0, 0, 0], ["H", "4i", 0.2294, 0, 0.2711], ["Cl", "4i", 0.129, 0, 0.3563], ["Cl", "4i", 0.3804, 0, 0.1324]], "relaxed_in": "r²SCAN+U+rVV10 (U = 1.7 eV on Mn)", "starting_structure": "a calculated one from the Alexandria database"}, "ground_state": {"method": "r²SCAN+U+rVV10", "program": "dft", "energy_above_hull_meV_per_atom": 24, "magnetic_order": "antiferromagnetic", "kind_of_order_is_decided_in_this_method": false}, "notes_on_the_results": {"notes": ["In the calculated order, spins are parallel out to 3.69 Å, and opposed in all of the Mn–Mn pairs at 6.10 Å and in all at 6.47 Å. The real crystal's pattern can be another.", "Spin–orbit coupling is added to the collinear state by second variation. In r²SCAN the spin moments within atomic spheres are Mn ±4.44, Cl2 ±0.05 μB. This calculation leaves out the U, so its moments and gap differ from the ground state's. Without spin–orbit coupling, and on a rough k-mesh, the gap is about 2.9 eV.", "The easiest direction comes out as b. Spins along [−0.58 0 1] cost 0.0383 meV per magnetic atom more, and along [0.54 0 1], the hardest, 0.0542. The barrier between the first two is K = 0.044 MJ/m³. K is less than semilocal functionals usually miss by in an insulator, so which direction is easier isn't settled.", "In meV per magnetic atom, the energy along [−0.58 0 1] less that along b is made of −0.053 from spin–orbit coupling in second variation and +0.091 from the dipolar fields between the atoms (without a sample's shape). Half the change in each element's spin–orbit energy is Mn −0.029, H +0.000, Cl −0.024. That splits what two elements cause together equally between them, and would add up to the first part if second order were exact.", "Orbital moments are means over a site's atoms, projected on orthogonalised (Löwdin) atomic orbitals, in second variation, and positive where parallel to the atom's spin.", "The dipolar part is summed over the spin density of the run without spin–orbit coupling. It leaves out each atom's field on itself, taking an atom to be all the points that lie nearest to it. With touching spheres as the atoms, it would be +0.089 meV per magnetic atom, in place of +0.091.", "In its projected form, r²SCAN sees the spin density only along the direction that is being tested, so a tilt of the spins away from that direction has no exchange field.", "The finest k-mesh has 432 points, with a smearing of 0.05 eV. The directions are compared by their free energies at that smearing. The PAW data and the cutoff, of 561 eV, are the defaults of the DFT code.", "The remaining notes are on the crystal's structure and ground state.", "The crystal's relaxation moved far from the starting structure.", "The crystal's relaxation began in space group P-1 with 7 atoms in the primitive cell, and ended within 0.03 Å of the higher symmetry of space group C2/m.", "The magnetic order is undecided, since the lowest states are too close to rank with confidence.", "The gap depends on the order: in r²SCAN+U+rVV10 and on the same k-points, another state, with a net moment of 5.0 μB per formula unit, has a gap that is 0.17 eV narrower."]}, "run_times": {"this_property": ["r²SCAN single point (14 atoms, 54 k-points, spin-polarised): 10 s on 4 vCPUs (Intel Xeon).", "NumPy and SciPy, dipolar sum over the spin density: 6 s on 4 vCPUs (Intel Xeon).", "r²SCAN single point with force-theorem magnetic anisotropy, continued from the converged state (14 atoms, 54 k-points, 432-point k-mesh for the non-self-consistent bands, spin-polarised): 3.0 min on 4 vCPUs (Intel Xeon).", "Together these used 13 vCPU-minutes."]}}